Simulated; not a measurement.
{"formula": "Ag2RuF6", "space_group": "P4/mnc", "property": "magnetic ordering temperature, exchange couplings and magnons", "method": {"name": "r²SCAN fit to collinear orders' energies, with a classical Monte Carlo", "program": "The DFT code and UppASD 6.0.2", "known_error": "On insulators in our tests, it came within a quarter of the measured ordering temperature for 8 of 17, and was mostly too high."}, "notes": ["These values belong to the calculated collinear order, which may well not be the real one, and another order would have others.", "The couplings are from the energies of collinear orders, with the relaxed crystal held. 13 runs were made, in cells of up to 36 atoms. The k-meshes have 32 to 64 points.", "The magnons are from linear spin-wave theory without anisotropy.", "The Curie–Weiss temperature is much rougher than an ordering temperature, and can have the wrong sign where couplings compete.", "A coupling's neighbours are the number of such pairs that an atom of its first site has, on average.", "With the same couplings, quantum spins S would have mean-field and Curie–Weiss temperatures (S + 1)/S times as large as these classical ones.", "The remaining notes are on the crystal's structure and ground state.", "r²SCAN can choose the wrong magnetic order, or give one to a crystal that really has none."], "caution": "Some of these results are doubtful; see the notes after them.", "structure": {"cell": {"a": 5.857, "c": 7.698}, "sites": [["Ag", "4d", 0, 0.5, 0.25], ["Ru", "2a", 0, 0, 0], ["F", "4e", 0, 0, 0.244], ["F", "8h", 0.1482, 0.2989, 0]], "relaxed_in": "r²SCAN", "starting_structure": "a calculated one from the Alexandria database"}, "values": {"neel_temperature_K": 6.6, "mean_field_temperature_K": 9.7, "curie_weiss_temperature_K": -18, "model_keeps_the_order": true, "magnon_bandwidth_meV": 3.4, "fastest_magnon_speed_km_per_s": 2.0, "slowest_magnon_speed_km_per_s": 1.1, "mean_spins_with_what_they_induce_μB": {"Ru": 2.0}, "chief_couplings": [{"pair": "Ru–Ru", "distance_Å": 5.65, "neighbours": 8, "spins": "opposed", "J_meV": -0.45}, {"pair": "Ru–Ru", "distance_Å": 5.86, "neighbours": 4, "spins": "parallel", "J_meV": -0.25}, {"pair": "Ru–Ru", "distance_Å": 7.7, "neighbours": 2, "spins": "parallel", "J_meV": -0.05}]}, "ground_state": {"method": "r²SCAN", "program": "dft", "energy_above_hull_meV_per_atom": 32, "magnetic_order": "antiferromagnetic"}, "notes_on_the_results": {"notes": ["They are fitted to E = −Σ J e·e over pairs of unit vectors, so a positive J favours parallel spins. There are 4 couplings, out to 8.3 Å, which take in those of longer bonds. Of the couplings, 1 is too small to tell from none, and taken as none. The fit misses the energies by 0.01 meV per spin, where those energies span 3.6 meV per spin.", "All of one atom's couplings add up to: Ru +2.51 meV. In such a sum each counts as positive where it favours this order. In the model, parallel spins lie 3.6 meV per spin above this order, with the structure held.", "In the model this order is stable against every small turn, so no spiral, canting or other order lies lower.", "Couplings that oppose this order cancel 31% of those that favour it. The Monte Carlo's figure is sensitive to errors in that share.", "The remaining notes are on the crystal's structure and ground state.", "The crystal lies 32 meV per atom above another structure of this formula, one from OQMD in space group P4_2/mnm.", "Without a U, the gap in r²SCAN of a compound with moments on an open d shell can be several times too narrow.", "The ground state leaves out spin–orbit coupling, which is strong on Ru, and can change or remove the moments, and with them the order and any gap."]}, "run_times": {"this_property": ["r²SCAN single point, 2 runs (18 atoms, 64 k-points, spin-polarised): 22 s each on 4 vCPUs (Intel Xeon).", "r²SCAN single point, 11 runs (36 atoms, spin-polarised): from 7 s (32 k-points) to 26 s (36 k-points) on 16 vCPUs, summing to 2.8 min.", "UppASD, classical Heisenberg Monte Carlo temperature scan with the model's ground state and spin waves (2 spins and 14 couplings per cell, supercells of some thousands of spins): 31 s on 16 vCPUs (AMD EPYC).", "Together these used 55 vCPU-minutes."]}}